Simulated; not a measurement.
{"formula": "Al2S3", "space_group": "C2/m", "property": "refractive index and optical absorption", "method": {"name": "r²SCAN by independent particles, moved to HSE06's gap, without excitons, local fields, phonons or spin–orbit coupling", "program": "dft", "known_error": "In our tests on 54 crystals with direct gaps over 1.2 eV, it missed the refractive index measured below the gap by 3% on average, while Abbe numbers were about a quarter too high, and absorption near the edge was often only half the measured."}, "notes": ["The onsets share the error of HSE06's gap. In our tests on 150 semiconductors to which it gave 1 to 4 eV, HSE06 missed the measured gap by 0.3 eV on average, and was up to about 1 eV too narrow in ionic ones.", "Coordinates of k are in the reciprocal axes of the conventional cell.", "The remaining notes are on the crystal's structure and ground state.", "The gap in r²SCAN is typically 20 to 30% too narrow, by our tests."], "caution": "Some of these results are doubtful; see the notes after them.", "structure": {"cell": {"a": 6.029, "b": 10.427, "c": 6.093, "beta": 109.97}, "sites": [["Al", "2a", 0, 0, 0], ["Al", "2d", 0, 0.5, 0.5], ["Al", "4g", 0, 0.3442, 0], ["S", "4i", 0.2619, 0, 0.7453], ["S", "8j", 0.2472, 0.3403, 0.7729]], "relaxed_in": "r²SCAN", "starting_structure": "a calculated one from the Alexandria database"}, "values": {"refractive_index_at_long_wavelengths": 2.46, "electronic_permittivity": 6.06, "refractive_index_at_589_nm": 2.57, "refractive_index_at_589_nm_by_polarisation": {"nearly perpendicular to the ab plane": 2.54, "along b": 2.58, "at 10° from a": 2.59}, "birefringence_at_long_wavelengths": 0.038, "birefringence_at_589_nm": 0.047, "abbe_number": null, "onset_of_direct_absorption_at_1_per_μm_eV": 3.03, "onset_above_band_gap_eV": 0.54, "onset_of_direct_absorption_at_10_per_μm_eV": 4.38, "direct_absorption_at_589_nm_per_μm": 0, "efficiency_of_an_ideal_solar_cell_0.5_μm_thick_by_direct_absorption_percent": 3.9}, "ground_state": {"method": "r²SCAN", "program": "dft", "energy_above_hull_meV_per_atom": 54, "magnetic_order": "none"}, "notes_on_the_results": {"notes": ["Every transition is moved up by 0.45 eV, which makes the least direct gap 2.81 eV, as in HSE06. The band gap in HSE06 is 2.50 eV, and without phonons nothing is absorbed between the two.", "The transition across r²SCAN's least direct gap, at a point near k = (0.38, 1, −0.38), is weak: its Kane energy 2|p|²/m is 0.07 eV, as a mean over polarisations. The first transition at that point whose mean Kane energy is 1 eV or more lies 1.76 eV higher.", "Some polarisation reaches 1 per μm at 2.95 eV, and at 3.30 eV all of them do, a spread of 0.35 eV. The first polarisation lies at 34° from a and the last along c, 78° apart.", "Up to 10 eV, the mean ε₂, smoothed by 0.1 eV, has a peak of 13 at 7.9 eV.", "The mean index rises by 0.0897 from 656 to 486 nm, for an Abbe number of 17.5, which doesn't count, since with phonons the crystal would absorb some of that light across its indirect gap.", "Sunlight (AM1.5G) offers 6.2 mA/cm² above the band gap of 2.50 eV, of which a film 500 nm thick on a mirror, with no reflection at its front, absorbs 1.9 by direct transitions. With only the radiative loss of a perfect absorber with that gap, a film's efficiency would be 3.9%. With so indirect a gap a real film also absorbs with a phonon's help, as silicon does, and could be far more efficient.", "The remaining notes are on the crystal's structure and ground state.", "The crystal lies 54 meV per atom above another structure of this formula, one from the Materials Project in space group I4_1/amd."]}, "run_times": {"this_property": ["HSE06 single point with band energies (10 atoms, 63 k-points, bands at 7 k-points): 13 s on 16 vCPUs (Intel Xeon).", "r²SCAN single point with independent-particle optics (10 atoms, 100 k-points, 61 bands, k·p interpolation between the k-points): 36 s on 4 vCPUs (Intel Xeon).", "r²SCAN single point with independent-particle optics (10 atoms, 100 k-points, 1 k-point for the optics, 16 empty bands): 11 s on 4 vCPUs (Intel Xeon).", "Together these used 6.6 vCPU-minutes."]}}